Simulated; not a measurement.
{"formula": "Al4GeO8", "space_group": "C2/m", "property": "Seebeck coefficient against doping and temperature", "of": {"carriers": "electrons"}, "method": {"name": "Boltzmann equation at a constant relaxation time, on r²SCAN's bands with spin–orbit coupling", "program": "The DFT code and BoltzTraP2 26.3.1"}, "notes": ["BoltzTraP2 interpolated the bands from 179 k-points that symmetry leaves distinct, and misses further points near the edges by about 1 meV.", "Each mass is that of one parabolic band with as many electrons and the same conductivity or Seebeck coefficient.", "The values without an axis are for grains of all orientations side by side. In so low a symmetry the axes are the conductivity's principal ones, which are found anew at each doping and temperature.", "While one sign of carrier conducts, the coefficient depends on how the relaxation time changes with energy, and not on its length. The second set of values has scattering in proportion to the density of states, which in doped crystals missed measurements by more, nearly always falling short, and sometimes had the wrong sign.", "The highest power factor is sought among the dopings of 10¹⁷ to 10²¹ per cm³ that give the coefficient the carriers' own sign, and leave the Fermi level within 0.5 eV of the gap.", "Doping only moves the Fermi level in the static crystal's bands, which is crude at 10²¹ per cm³. Phonon drag and polarons are left out, and whether the crystal can be so doped or so heated isn't calculated.", "The remaining notes are on the crystal's structure and ground state.", "The gap in r²SCAN is typically 20 to 30% too narrow, by our tests."], "caution": "Some of these results are doubtful; see the notes after them.", "values": {"net_doping_per_cm3": [1e+18, 1e+19, 1e+20, 1e+21], "seebeck_coefficient_microvolt_per_K": {"300 K": [-386, -197, -61, null], "600 K": [-477, -282, -113, null], "900 K": [-531, -335, -154, null]}, "seebeck_coefficient_with_scattering_by_density_of_states_microvolt_per_K": {"300 K": [-336, -154, -37, null], "600 K": [-426, -234, -74, null], "900 K": [-478, -282, -107, null]}, "seebeck_coefficient_by_axis_microvolt_per_K": {"best conducting": {"300 K": [-388, -198, -62, null], "600 K": [-480, -285, -116, null], "900 K": [-536, -339, -159, null]}, "second": {"300 K": [-386, -196, -60, null], "600 K": [-475, -280, -110, null], "900 K": [-528, -331, -149, null]}, "third": {"300 K": [-386, -197, -60, null], "600 K": [-476, -280, -111, null], "900 K": [-528, -332, -151, null]}}, "conductivity_over_relaxation_time_1e18_per_ohm_m_s": {"300 K": [0.064, 0.63, 6.0, null], "600 K": [0.062, 0.61, 5.8, null], "900 K": [0.059, 0.59, 5.6, null]}, "conductivity_over_relaxation_time_by_axis_1e18_per_ohm_m_s": {"best conducting": {"300 K": [0.077, 0.76, 7.3, null], "600 K": [0.075, 0.75, 7.2, null], "900 K": [0.073, 0.73, 7.1, null]}, "second": {"300 K": [0.061, 0.6, 5.5, null], "600 K": [0.058, 0.57, 5.4, null], "900 K": [0.055, 0.54, 5.1, null]}, "third": {"300 K": [0.055, 0.54, 5.0, null], "600 K": [0.052, 0.52, 4.8, null], "900 K": [0.049, 0.49, 4.6, null]}}, "fermi_level_above_the_conduction_band_bottom_eV": {"300 K": [-0.05, 0.02, 0.17, null], "600 K": [-0.16, -0.03, 0.16, null], "900 K": [-0.29, -0.1, 0.13, null]}, "conductivity_mass_in_electron_masses": {"300 K": [0.44, 0.44, 0.47, null], "600 K": [0.46, 0.46, 0.48, null], "900 K": [0.48, 0.48, 0.5, null]}, "seebeck_mass_in_electron_masses": {"300 K": [0.43, 0.44, 0.45, null], "600 K": [0.44, 0.44, 0.45, null], "900 K": [0.45, 0.45, 0.45, null]}, "highest_power_factor_over_relaxation_time_1e10_W_per_m_K2_s": {"300 K": 2.7, "600 K": 7.5, "900 K": 13}, "doping_at_that_power_factor_per_cm3": {"300 K": 3e+19, "600 K": 7e+19, "900 K": 1e+20}, "seebeck_coefficient_at_that_power_factor_microvolt_per_K": {"300 K": -130, "600 K": -134, "900 K": -138}, "gap_of_these_bands_eV": 4.8}, "structure": {"cell": {"a": 11.731, "b": 2.911, "c": 9.144, "beta": 124.61}, "sites": [["Al", "4i", 0.2396, 0, 0.6357], ["Al", "4i", 0.4622, 0, 0.2856], ["Ge", "2a", 0, 0, 0], ["O", "4i", 0.1072, 0, 0.69], ["O", "4i", 0.1651, 0, 0.2205], ["O", "4i", 0.3557, 0, 0.5403], ["O", "4i", 0.4386, 0, 0.0773]], "relaxed_in": "r²SCAN", "starting_structure": "a calculated one, made by putting other elements into a structure from the Materials Project or the Crystallography Open Database and relaxing it with the learned potential PET-OMat"}, "ground_state": {"method": "r²SCAN", "program": "dft", "energy_above_hull_meV_per_atom": 16, "magnetic_order": "none"}, "notes_on_the_results": {"notes": ["The bands have a gap of 4.80 eV, against a gap of 4.80 eV without spin–orbit coupling.", "Within 0.3 eV of their bottom, the conduction bands have minima at Γ (one valley).", "A null Seebeck coefficient at one doping is where the Fermi level would lie over 0.5 eV beyond the gap, which wasn't calculated."], "on_the_method": {"known_error": "In our only tests with gaps over 1 eV in r²SCAN, on three oxides and TiCoSb, whose gaps reach 2.2 eV, it fell short of all 14 measured coefficients, typically by a third."}}, "run_times": {"this_property": ["r²SCAN+SOC single point with band energies (13 atoms, 80 k-points, bands at 88 k-points): 10 s on 16 vCPUs (AMD EPYC).", "r²SCAN+SOC single point with band energies (13 atoms, 80 k-points, bands at 85 k-points): 3 s on one H100 GPU.", "r²SCAN+SOC single point with band energies (13 atoms, 80 k-points, bands at 42 k-points): 15 s on 4 vCPUs (AMD EPYC 9R45).", "BoltzTraP2, band interpolation and Boltzmann transport (13 atoms, 6 bands, 179 irreducible k-points): 6 s on 4 vCPUs (Intel Xeon).", "BoltzTraP2, band interpolation and search for valleys (13 atoms, 6 bands, 179 irreducible k-points): 4 s on 4 vCPUs (Intel Xeon).", "Together these used 4.3 vCPU-minutes and 3 s of an H100."]}}